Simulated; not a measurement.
{"formula": "Ba2CuAuSb2", "space_group": "P-6m2", "property": "plasma frequency and Fermi velocity", "method": {"name": "r²SCAN+rVV10", "program": "The DFT code and BoltzTraP2 26.3.1", "known_error": "In our tests on 28 metals, its plasma frequencies missed the measured ones by 13% in the median and were mostly too high, most of all in the magnets Fe and FeSn, at 1.7 and 2.6 times the measured."}, "notes": ["BoltzTraP2 interpolated the bands from 984 irreducible k-points. The sums over the Fermi surface are at 300 K, without spin–orbit coupling. The plasma frequency is Drude's, unscreened. All electrons are taken to have one mean free path λ, which isn't calculated. Correlations that make electrons heavier are left out."], "caution": "Some of these results are doubtful; see the notes after them.", "structure": {"cell": {"a": 4.691, "c": 9.384}, "sites": [["Ba", "2g", 0, 0, 0.2487], ["Cu", "1c", "1/3", "2/3", 0], ["Au", "1f", "2/3", "1/3", 0.5], ["Sb", "1d", "1/3", "2/3", 0.5], ["Sb", "1e", "2/3", "1/3", 0]], "relaxed_in": "r²SCAN+rVV10", "starting_structure": "a calculated one from the Open Quantum Materials Database"}, "values": {"plasma_frequency_eV": 0.63, "rms_fermi_velocity_1e5_m_per_s": 3.16, "resistivity_times_mean_free_path_1e-16_ohm_m2": 471, "lowest_plasma_frequency_eV": 0.31, "highest_plasma_frequency_eV": 0.74, "resistivity_times_mean_free_path_along_best_axis_1e-16_ohm_m2": 366, "resistivity_times_mean_free_path_along_worst_axis_1e-16_ohm_m2": null}, "ground_state": {"method": "r²SCAN+rVV10", "program": "dft", "energy_above_hull_meV_per_atom": 11, "magnetic_order": "none"}, "notes_on_the_results": {"notes": ["The plasma frequency is 0.74 eV in the ab plane and 0.31 along c, with a root mean square of 0.63. On their own k-mesh, these sums have 0.045 states per eV and atom at the Fermi level.", "The resistivity times λ is 366 × 10⁻¹⁶ Ω m² in the ab plane and 1100 along c, with a harmonic mean of 471. A product of over 999 isn't given as a value, since it is only rough, and the k-mesh's noise can make it far too low.", "In this method it has few carriers, whose number rests on a slight overlap of the bands, so these figures are only rough.", "The remaining notes are on the crystal's structure and ground state.", "The crystal's relaxation began in space group P3m1 with 6 atoms in the primitive cell, and ended within 0.03 Å of the higher symmetry of space group P-6m2.", "The ground state's bands, in r²SCAN+rVV10, touch or overlap only slightly, and that functional can close a real gap.", "Spin–orbit coupling takes the ground state's density of states at the Fermi level from 0.05 to 0.02 per eV per atom."]}, "run_times": {"this_property": ["r²SCAN+rVV10 single point with band energies (6 atoms, 375 k-points, bands at 58 k-points): 19 s on 4 vCPUs (AMD EPYC).", "r²SCAN+rVV10 single point with band energies, 6 runs (6 atoms, 375 k-points): from 13 s (bands at 136 k-points) to 31 s (bands at 984 k-points) on 16 vCPUs (AMD EPYC), summing to 1.8 min.", "BoltzTraP2, band interpolation and Boltzmann transport, 4 runs (6 atoms, 4 bands): from 4 s (58 irreducible k-points) to 9 s (984 irreducible k-points) on 4 vCPUs (AMD EPYC), summing to 22 s.", "Together these used 31 vCPU-minutes."]}}